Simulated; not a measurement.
{"formula": "La3Pt2Zn2Ge4", "space_group": "Immm", "property": "electric field gradients and quadrupole couplings", "method": {"name": "r²SCAN", "program": "dft", "known_error": "These runs use's own PAW data, which differ from the ground state's."}, "notes": ["The gradients are for atoms at rest. Vzz is the tensor's principal value of largest size. A coupling is the size of eQVzz/h, for the isotope's tabulated quadrupole moment Q (Stone, IAEA, INDC(NDS)-0833, 2021). A site's number counts its element's sites in the structure's order.", "Spin–orbit coupling is left out, which can move the gradients at and beside Pt. In our tests it moved some heavy elements' by next to nothing, and Bi's in Bi₂Se₃ by over half.", "We haven't compared a gradient at Pt with measurement, so the known error doesn't cover it."], "caution": "Some of these results are doubtful; see the notes after them.", "values": {"sites": {"La1": {"Vzz_1e21_V_per_m2": 3.37, "asymmetry": 0.48, "isotope": "139La", "quadrupole_coupling_size_MHz": 16.8, "highest_NQR_line_MHz": 3.51}, "La2": {"Vzz_1e21_V_per_m2": 5.87, "asymmetry": 0.84, "isotope": "139La", "quadrupole_coupling_size_MHz": 29.3, "highest_NQR_line_MHz": 5.79}, "Pt": {"Vzz_1e21_V_per_m2": 39.1, "asymmetry": 0.2, "Vzz_axis": "along a"}, "Zn": {"Vzz_1e21_V_per_m2": -3.23, "asymmetry": 0.34, "isotope": "67Zn", "quadrupole_coupling_size_MHz": 9.54, "highest_NQR_line_MHz": 2.8}, "Ge1": {"Vzz_1e21_V_per_m2": 6.78, "asymmetry": 0.35, "isotope": "73Ge", "quadrupole_coupling_size_MHz": 32.1, "highest_NQR_line_MHz": 5.3}, "Ge2": {"Vzz_1e21_V_per_m2": 1.7, "asymmetry": 0.28, "isotope": "73Ge", "quadrupole_coupling_size_MHz": 8.06, "highest_NQR_line_MHz": 1.34}}}, "structure": {"cell": {"a": 4.222, "b": 4.342, "c": 25.732}, "sites": [["La", "2a", 0, 0, 0], ["La", "4j", 0.5, 0, 0.3555], ["Pt", "4j", 0.5, 0, 0.0953], ["Zn", "4i", 0, 0, 0.2499], ["Ge", "4i", 0, 0, 0.451], ["Ge", "4j", 0.5, 0, 0.1922]], "relaxed_in": "r²SCAN", "starting_structure": "a guess, made by putting other elements into another crystal's structure, and relaxing or resizing it with learned potentials"}, "ground_state": {"method": "r²SCAN", "program": "dft", "energy_above_hull_meV_per_atom": 0, "magnetic_order": "none"}, "notes_on_the_results": {"notes": ["By Löwdin's projections in the DFT code, Pt's d orbitals hold 8.99 electrons, and dxy + dx²−y² − (dxz + dyz)/2 − dz² is −0.11, with z along the axis of Vzz. These counts move charge from anions to cations, so they compare only between sites with like neighbours, and to about 0.03 electron. A positive imbalance makes Vzz more positive, but uneven p orbitals, which aren't counted, often outweigh it.", "The gradient at Pt is what is left of large parts that cancel.", "At La1, La2, Zn, Ge1 and Ge2, a coarser mesh of k-points may change the gradient by up to a quarter, or by 0.04 × 10²¹ V/m² where it is small.", "Where the asymmetry is near 1, Vzz's sign and axis say little."]}, "run_times": {"this_property": ["r²SCAN single point with electric field gradients (11 atoms, 880 k-points): 73 s on 4 vCPUs (Intel Xeon).", "r²SCAN single point with electric field gradients on a coarser k-mesh as a check (11 atoms, 400 k-points): 45 s on 4 vCPUs (Intel Xeon).", "r²SCAN single point (11 atoms, 400 k-points): 62 s on 4 vCPUs (AMD EPYC).", "Together these used 12 vCPU-minutes."]}}